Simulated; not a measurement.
{"formula": "Co2TeSe3", "space_group": "C2/m", "property": "electric field gradients and quadrupole couplings", "method": {"name": "r²SCAN+rVV10", "program": "dft", "known_error": "In our tests on 74 crystals, 83 quadrupole couplings of various elements lay typically 10% from the measured ones, and within 25% four times in five, though small ones can be far off."}, "notes": ["The gradients are for atoms at rest. Vzz is the tensor's principal value of largest size. A coupling is the size of eQVzz/h, for the isotope's tabulated quadrupole moment Q (Stone, IAEA, INDC(NDS)-0833, 2021). A site's number counts its element's sites in the structure's order.", "Spin–orbit coupling is left out, which can move the gradients at and beside Te. In our tests it moved some heavy elements' by next to nothing, and Bi's in Bi₂Se₃ by over half."], "caution": "Some of these results are doubtful; see the notes after them.", "structure": {"cell": {"a": 12.174, "b": 3.525, "c": 12.194, "beta": 119.51}, "sites": [["Co", "4i", 0.2438, 0, 0.1188], ["Co", "4i", 0.2486, 0, 0.614], ["Te", "4i", 0.1152, 0, 0.2286], ["Se", "4i", 0.1451, 0, 0.7384], ["Se", "4i", 0.3686, 0, 0.0201], ["Se", "4i", 0.3722, 0, 0.516]], "relaxed_in": "r²SCAN+rVV10", "starting_structure": "a calculated one from the Alexandria database"}, "values": {"sites": {"Co1": {"Vzz_1e21_V_per_m2": 1.6, "asymmetry": 0.04, "Vzz_axis": "at 57° to its shortest bond (to Se)", "isotope": "59Co", "quadrupole_coupling_size_MHz": 16.2, "highest_NQR_line_MHz": 3.48}, "Co2": {"Vzz_1e21_V_per_m2": 1.41, "asymmetry": 0.78, "Vzz_axis": "at 56° to its shortest bond (to Se)", "isotope": "59Co", "quadrupole_coupling_size_MHz": 14.3, "highest_NQR_line_MHz": 2.87}, "Te": {"Vzz_1e21_V_per_m2": -10.0, "asymmetry": 0.87}, "Se1": {"Vzz_1e21_V_per_m2": 6.03, "asymmetry": 0.02}, "Se2": {"Vzz_1e21_V_per_m2": 3.92, "asymmetry": 0.61}, "Se3": {"Vzz_1e21_V_per_m2": 6.55, "asymmetry": 0.62}}}, "ground_state": {"method": "r²SCAN+rVV10", "program": "dft", "energy_above_hull_meV_per_atom": 51, "magnetic_order": "none"}, "notes_on_the_results": {"notes": ["By Löwdin's projections, Co1's d orbitals hold 7.87 electrons, and dxy + dx²−y² − (dxz + dyz)/2 − dz² is +0.01, with z along the axis of Vzz; Co2's d orbitals hold 7.89 electrons, and dxy + dx²−y² − (dxz + dyz)/2 − dz² is +0.04, with z along the axis of Vzz. These counts move charge from anions to cations, so they compare only between sites with like neighbours, and to about 0.03 electron. A positive imbalance makes Vzz more positive, but uneven p orbitals, which aren't counted, often outweigh it.", "At Te, Se1, Se2 and Se3, a coarser mesh of k-points may change the gradient by up to a quarter, or by 0.04 × 10²¹ V/m² where it is small.", "Where the asymmetry is near 1, Vzz's sign and axis say little."]}, "run_times": {"this_property": ["r²SCAN+rVV10 single point with electric field gradients, 2 runs (12 atoms): 18 s (384 k-points) and 31 s (900 k-points) on 16 vCPUs (AMD EPYC).", "r²SCAN+rVV10 single point (12 atoms, 384 k-points): 25 s on 16 vCPUs (AMD EPYC).", "Together these used 20 vCPU-minutes."]}}